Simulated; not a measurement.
{"title": "Electromigration barriers: the Si vacancy on NiSi2(110)", "crystal": {"formula": "NiSi2", "structure": "fluorite", "space group": "Fm-3m (225)", "note": "Which defect holds an excess of Si is unsure. ", "r²SCAN conventional cell's edges in Å, and its angles": [5.386, 5.386, 5.386, 90.0, 90.0, 90.0]}, "face": "An ideal cut, bare and relaxed, with no search for a reconstruction or segregation. It has Ni and Si outermost.", "method": "Plane-wave PAW DFT, in a periodic slab of 90 atoms, 7.6 Å thick, with its lowest layers held, about 15 Å of vacuum and a dipole correction, at the perfect crystal's lattice at 0 K, with no spin–orbit coupling or zero-point energy. The learned potential PET-MAD proposed the starting structures, and gives none of the values. Structures and vibrations are r²SCAN's, without spin, with 0.25 eV of Gaussian smearing and k-points about 0.20 Å⁻¹ apart. Energies are single points on an interpolated mesh that is twice as fine, extrapolated from 0.15 eV of smearing to none, each with a search for lower electronic and magnetic states at 0.29 Å⁻¹. PBEsol and RPBE take those structures, scaled to their own volumes of the crystal. The smooth cutoff's middle is 480 eV in r²SCAN and 360 eV in the others. The vibrations of the saddle of hop 4 were run separately, in 5 minutes on an H100, and aren't among its listed runs.", "lab_check": "This method missed its lab check. The main method differed from 11 measured barriers of a metal's own adatom, on faces of Al, Cu, Ir, Rh and W, by 22% on average (9 too high), and gave no value for 1 more. Our limit for passing is 20%. Vacancies, formation energies and compounds' faces are unchecked.", "our_tests": "In r²SCAN, on pure metals, larger slabs moved 47 defects' easiest barriers on average by 5% of their mean size (0.29 eV at most, and 8 by over 10%), their formation energies by 10% (0.22 eV, and 22), and 39 activation energies by 4% (0.28 eV, and 7). Denser k-points moved barriers and activation energies by under 1% on average, and δD's prefactor by up to twofold. Compounds' faces weren't tested so. A search can miss a lower form or route. ", "about": "As this defect travels it carries 1 Si atom the other way. A migration barrier is the highest saddle of the lowest route found on which the defect advances without end, over the lowest form that has the same atoms, which needn't lie on that route. How much it carries depends on its number too, so the activation energy adds its formation energy, with atoms taken from or given to the bulk. That is an effective energy at 300 °C, with the chemical potentials that the bulk's single defects set at the exact composition. δD is its number per area in equilibrium, with its vibrations' entropy, times its diffusion coefficient and an atom's volume, on a terrace with no steps or thermal expansion. Neither δD nor the activation energy is given where it forms for under 0.15 eV in this slab, since a face with so cheap a defect wouldn't stay as it was cut. Rates are from classical harmonic transition-state theory, with the forms in equilibrium with each other, and are poor for barriers under about 0.15 eV. All methods use r²SCAN's vibrations of all the free atoms, in which any mode under 0.7 THz counts as that, but for a saddle's unstable one. Diffusion is that of a walk on the listed hops. A hop with no prefactor of its own takes that of r²SCAN's limiting one, and a form with no vibrations of its own takes the entropy of r²SCAN's lowest. The walk's count of parallel paths can be threefold off. The temperatures stand for a working chip, an accelerated test and the hottest step in making its wiring, at zero pressure. The current's force isn't calculated here. Lengths are in Å, volumes in Å³, charges in e and moments in μB. Bader charges are rough, and are left out where the program found their basins unstable.", "search": {"about": "The potential tried hops of near atoms of either element into an empty site, and of two in a chain where one alone fell back. The defect had to stay within about 5 Å across, with at most three further misplaced atoms or empty sites, and no deeper than 1.6 Å. It sought no saddle over 7 eV. r²SCAN screened the likely hops by single points, and refined the lowest routes by climbing-image elastic bands.", "on the potential": {"forms": 9, "elastic bands": 51}, "in r²SCAN": {"single points": 8, "relaxations": 1, "elastic bands": 4}}, "supercell": [[11.4256, 0.0, 0.0], [0.0, 10.7722, 0.0], [0.0, 0.0, 23.0]], "top layers of the clean face, in r²SCAN": {"Si": {"mean Bader charge": 0.24}, "Ni": {"mean Bader charge": -0.65}}, "forms, with energies over each method's lowest": [{"form": 1, "energy, eV": {"r²SCAN": 0.0, "PBEsol": 0.0, "RPBE": 0.0}, "in r²SCAN": {"parts": [{"part": "Si vacancy", "site's depth under the top": 0.0, "neighbours": {"Ni": "1 at 2.30, 2 at 2.52", "Si": "2 at 2.68, 1 at 2.74, 1 at 2.88"}, "neighbours in the perfect cell": {"Ni": "3 at 2.38", "Si": "1 at 2.52, 2 at 2.68, 1 at 2.87"}, "neighbours' mean Bader charges": {"Ni": -0.66, "Si": 0.36}}], "structure": {"elements, in order": "Si24Ni12Si35Ni18", "positions": [[1.9043, 1.3465, 6.5], [1.9043, 4.0396, 6.5], [0.0, 4.0396, 8.4043], [0.0, 1.3465, 8.4043], [1.9043, 6.7326, 6.5], [1.9043, 9.4257, 6.5], [0.0, 9.4257, 8.4043], [0.0, 6.7326, 8.4043], [5.7128, 1.3465, 6.5], [5.7128, 4.0396, 6.5], [3.8085, 4.0396, 8.4043], [3.8085, 1.3465, 8.4043], [5.7128, 6.7326, 6.5], [5.7128, 9.4257, 6.5], [3.8085, 9.4257, 8.4043], [3.8085, 6.7326, 8.4043], [9.5214, 1.3465, 6.5], [9.5214, 4.0396, 6.5], [7.6171, 4.0396, 8.4043], [7.6171, 1.3465, 8.4043], [9.5214, 6.7326, 6.5], [9.5214, 9.4257, 6.5], [7.6171, 9.4257, 8.4043], [7.6171, 6.7326, 8.4043], [0.0, 0.0, 6.5], [1.9043, 2.693, 8.4043], [0.0, 5.3861, 6.5], [1.9043, 8.0791, 8.4043], [3.8085, 0.0, 6.5], [5.7128, 2.693, 8.4043], [3.8085, 5.3861, 6.5], [5.7128, 8.0791, 8.4043], [7.6171, 0.0, 6.5], [9.5214, 2.693, 8.4043], [7.6171, 5.3861, 6.5], [9.5214, 8.0791, 8.4043], [1.9042, 1.368, 10.3651], [1.9043, 4.0113, 10.3316], [-0.0151, 4.0322, 12.2761], [-0.0075, 1.3497, 12.2925], [1.9042, 4.1767, 14.0846], [1.9043, 6.7251, 10.2878], [1.9042, 9.4286, 10.2949], [0.0115, 9.4039, 12.2164], [-0.0186, 6.7425, 12.2342], [1.9044, 6.815, 14.1188], [1.9045, 9.3277, 14.1552], [5.7063, 1.3563, 10.3034], [5.719, 4.0361, 10.29], [3.8234, 4.0322, 12.2761], [3.8158, 1.3498, 12.2929], [5.7022, 1.4285, 14.1219], [5.7183, 3.968, 14.1324], [5.7125, 6.7357, 10.2916], [5.7132, 9.4274, 10.2924], [3.7972, 9.4038, 12.2166], [3.8273, 6.7425, 12.2342], [5.7441, 6.8199, 14.15], [5.7621, 9.3011, 14.1526], [9.5278, 1.3563, 10.3033], [9.5153, 4.036, 10.29], [7.6171, 4.0434, 12.2325], [7.617, 1.3531, 12.2563], [9.5322, 1.4284, 14.1216], [9.5157, 3.9683, 14.132], [9.5218, 6.7357, 10.2917], [9.5209, 9.4274, 10.2925], [7.6172, 9.4296, 12.2385], [7.6172, 6.7317, 12.2389], [9.49, 6.8197, 14.1498], [9.4723, 9.3008, 14.1526], [-0.0008, 0.0079, 10.3037], [1.9041, 2.7102, 12.2461], [-0.0822, -0.1131, 14.0362], [0.0028, 5.3726, 10.3137], [1.9043, 8.0606, 12.1193], [-0.0379, 5.4429, 14.0576], [3.8091, 0.0079, 10.3039], [5.7344, 2.7041, 12.1226], [3.8909, -0.113, 14.0364], [3.8058, 5.3727, 10.3137], [5.7256, 8.0847, 12.1267], [3.8466, 5.4428, 14.0576], [7.617, 0.0079, 10.3123], [9.4997, 2.704, 12.1225], [7.6172, -0.0128, 14.0695], [7.6172, 5.3941, 10.2964], [9.5088, 8.0848, 12.1267], [7.6168, 5.3774, 14.0521]]}}}], "hops, with energies likewise": [{"hop": 1, "from form": 1, "to form": 1, "moves": ["Si goes 2.89 Å, from Si's site to Si's site"], "saddle, eV": {"r²SCAN": 0.9, "PBEsol": 0.81, "RPBE": 0.81}}, {"hop": 2, "from form": 1, "to form": 1, "moves": ["Si goes 3.79 Å, from Si's site to Si's site"], "saddle, eV": {"PBEsol": 1.07, "RPBE": 0.92}, "r²SCAN Vineyard prefactor from form 1, THz": 42.0}, {"hop": 3, "from form": 1, "to form": 1, "moves": ["Si goes 2.97 Å, from Si's site to Si's site"], "saddle, eV": {"r²SCAN": 1.3, "PBEsol": 1.23, "RPBE": 1.11}, "r²SCAN Vineyard prefactor from form 1, THz": 270.0}, {"hop": 4, "from form": 1, "to form": 1, "moves": ["Si goes 4.59 Å, from Si's site to Si's site"], "saddle, eV": {"r²SCAN": 1.45, "PBEsol": 1.35, "RPBE": 1.15}, "r²SCAN Vineyard prefactor from form 1, THz": 51.0}], "directions": {"along [-110]": {"the hops in one period of r²SCAN's route, each in some orientation and sense": [2], "limiting hop": {"r²SCAN": 2, "PBEsol": 2, "RPBE": 2}, "migration barrier, eV": {"PBEsol": 1.07, "RPBE": 0.92}, "activation energy, with its formation, eV": {"r²SCAN": 2.43, "PBEsol": 2.2, "RPBE": 1.81, "spread": "0.62 eV, or 29% of their mean size"}, "rates": {"r²SCAN unstable mode, i THz": 2.5, "r²SCAN Vineyard prefactor from form 1, in the fixed cell, THz": 42.0, "log10 of the passages over one such saddle each way, per second, over the number of defects in the lowest form": {"100 °C": {"r²SCAN": -1.7, "PBEsol": -0.8, "RPBE": 1.1, "spread": 2.8}, "300 °C": {"r²SCAN": 3.7, "PBEsol": 4.2, "RPBE": 5.5, "spread": 1.8}, "400 °C": {"r²SCAN": 5.1, "PBEsol": 5.6, "RPBE": 6.7, "spread": 1.6}}}, "log10 of the defect's own diffusion coefficient at 300 °C, in cm²/s": {"r²SCAN": -11.2, "PBEsol": -10.6, "RPBE": -9.3}, "log10 of δD, in cm³/s": {"100 °C": {"r²SCAN": -40.8, "PBEsol": -38.3, "RPBE": -32.9, "spread": 7.9}, "300 °C": {"r²SCAN": -29.4, "PBEsol": -28.0, "RPBE": -24.3, "spread": 5.1}, "400 °C": {"r²SCAN": -26.2, "PBEsol": -25.1, "RPBE": -22.0, "spread": 4.2}}, "limiting saddle, in r²SCAN": {"moving atoms": [{"element": "Si", "off the straight line": 0.8, "neighbours": {"Ni": "1 at 2.31, 1 at 2.67", "Si": "1 at 2.47, 1 at 2.49, 1 at 2.91, 1 at 2.96"}, "Bader charge": 0.24}], "structure": {"elements, in order": "Si24Ni12Si35Ni18", "positions": [[1.9043, 1.3465, 6.5], [1.9043, 4.0396, 6.5], [0.0, 4.0396, 8.4043], [0.0, 1.3465, 8.4043], [1.9043, 6.7326, 6.5], [1.9043, 9.4257, 6.5], [0.0, 9.4257, 8.4043], [0.0, 6.7326, 8.4043], [5.7128, 1.3465, 6.5], [5.7128, 4.0396, 6.5], [3.8085, 4.0396, 8.4043], [3.8085, 1.3465, 8.4043], [5.7128, 6.7326, 6.5], [5.7128, 9.4257, 6.5], [3.8085, 9.4257, 8.4043], [3.8085, 6.7326, 8.4043], [9.5214, 1.3465, 6.5], [9.5214, 4.0396, 6.5], [7.6171, 4.0396, 8.4043], [7.6171, 1.3465, 8.4043], [9.5214, 6.7326, 6.5], [9.5214, 9.4257, 6.5], [7.6171, 9.4257, 8.4043], [7.6171, 6.7326, 8.4043], [0.0, 0.0, 6.5], [1.9043, 2.693, 8.4043], [0.0, 5.3861, 6.5], [1.9043, 8.0791, 8.4043], [3.8085, 0.0, 6.5], [5.7128, 2.693, 8.4043], [3.8085, 5.3861, 6.5], [5.7128, 8.0791, 8.4043], [7.6171, 0.0, 6.5], [9.5214, 2.693, 8.4043], [7.6171, 5.3861, 6.5], [9.5214, 8.0791, 8.4043], [1.9044, 1.3613, 10.3535], [1.8949, 4.0209, 10.3157], [0.0064, 4.1516, 12.2565], [0.0162, 1.2592, 12.1644], [1.7675, 4.1277, 14.0815], [1.9069, 6.7444, 10.2874], [1.9187, 9.4366, 10.2824], [0.0003, 9.4212, 12.2225], [-0.0077, 6.8297, 12.1849], [1.919, 6.8989, 14.1484], [1.9668, 9.3988, 14.1428], [5.713, 1.3675, 10.3162], [5.712, 4.0525, 10.2723], [3.7894, 4.0182, 12.2592], [3.8144, 1.3709, 12.3182], [5.7044, 1.5207, 14.1025], [5.696, 3.9893, 14.1245], [5.7132, 6.7053, 10.288], [5.7128, 9.4219, 10.3071], [3.8255, 9.4029, 12.2185], [3.7886, 6.7158, 12.2359], [5.6959, 6.7249, 14.1495], [5.7011, 9.1339, 14.197], [9.5277, 1.369, 10.3657], [9.5346, 4.0113, 10.3322], [7.6467, 4.0123, 12.2612], [7.6151, 1.3721, 12.3293], [11.0626, 2.1726, 14.4238], [9.5819, 4.1501, 14.1193], [9.5139, 6.7489, 10.2926], [9.505, 9.4361, 10.284], [7.5866, 9.4065, 12.2226], [7.6286, 6.7189, 12.2366], [9.4714, 6.9167, 14.1747], [9.4129, 9.4038, 14.1524], [-0.0007, -0.0173, 10.258], [1.8651, 2.7103, 12.213], [-0.037, -0.0787, 14.0307], [-0.0018, 5.4013, 10.296], [1.9226, 8.1022, 12.1106], [-0.0235, 5.6246, 14.0188], [3.8164, 0.0203, 10.3148], [5.718, 2.7527, 12.0954], [3.9976, -0.1224, 14.043], [3.7856, 5.3739, 10.302], [5.7085, 8.025, 12.1261], [3.7698, 5.3873, 14.0623], [7.6112, 0.025, 10.3198], [9.5988, 2.7054, 12.2542], [7.4029, -0.1238, 14.053], [7.6411, 5.3703, 10.3049], [9.4959, 8.1117, 12.121], [7.609, 5.3905, 14.06]]}}}, "across [-110]": {"the hops in one period of r²SCAN's route, each in some orientation and sense": [3, 1], "limiting hop": {"r²SCAN": 3, "PBEsol": 3, "RPBE": 3}, "migration barrier, eV": {"r²SCAN": 1.3, "PBEsol": 1.23, "RPBE": 1.11, "spread": "0.19 eV, or 16% of their mean size"}, "activation energy, with its formation, eV": {"r²SCAN": 2.59, "PBEsol": 2.36, "RPBE": 1.99, "spread": "0.60 eV, or 26% of their mean size"}, "rates": {"r²SCAN unstable mode, i THz": 3.7, "r²SCAN Vineyard prefactor from form 1, in the fixed cell, THz": 270.0, "log10 of the passages over one such saddle each way, per second, over the number of defects in the lowest form": {"100 °C": {"r²SCAN": -3.1, "PBEsol": -2.1, "RPBE": -0.5, "spread": 2.6}, "300 °C": {"r²SCAN": 3.0, "PBEsol": 3.7, "RPBE": 4.7, "spread": 1.7}, "400 °C": {"r²SCAN": 4.7, "PBEsol": 5.3, "RPBE": 6.1, "spread": 1.4}}}, "log10 of the defect's own diffusion coefficient at 300 °C, in cm²/s": {"r²SCAN": -11.8, "PBEsol": -11.2, "RPBE": -10.1}, "log10 of δD, in cm³/s": {"100 °C": {"r²SCAN": -42.3, "PBEsol": -39.7, "RPBE": -34.6, "spread": 7.7}, "300 °C": {"r²SCAN": -30.0, "PBEsol": -28.5, "RPBE": -25.1, "spread": 4.9}, "400 °C": {"r²SCAN": -26.7, "PBEsol": -25.4, "RPBE": -22.5, "spread": 4.2}}, "limiting saddle, in r²SCAN": {"moving atoms": [{"element": "Si", "off the straight line": 1.03, "neighbours": {"Ni": "1 at 2.32, 2 at 2.74", "Si": "2 at 2.73, 2 at 3.08"}, "Bader charge": 0.26}], "structure": {"elements, in order": "Si24Ni12Si35Ni18", "positions": [[1.9043, 1.3465, 6.5], [1.9043, 4.0396, 6.5], [0.0, 4.0396, 8.4043], [0.0, 1.3465, 8.4043], [1.9043, 6.7326, 6.5], [1.9043, 9.4257, 6.5], [0.0, 9.4257, 8.4043], [0.0, 6.7326, 8.4043], [5.7128, 1.3465, 6.5], [5.7128, 4.0396, 6.5], [3.8085, 4.0396, 8.4043], [3.8085, 1.3465, 8.4043], [5.7128, 6.7326, 6.5], [5.7128, 9.4257, 6.5], [3.8085, 9.4257, 8.4043], [3.8085, 6.7326, 8.4043], [9.5214, 1.3465, 6.5], [9.5214, 4.0396, 6.5], [7.6171, 4.0396, 8.4043], [7.6171, 1.3465, 8.4043], [9.5214, 6.7326, 6.5], [9.5214, 9.4257, 6.5], [7.6171, 9.4257, 8.4043], [7.6171, 6.7326, 8.4043], [0.0, 0.0, 6.5], [1.9043, 2.693, 8.4043], [0.0, 5.3861, 6.5], [1.9043, 8.0791, 8.4043], [3.8085, 0.0, 6.5], [5.7128, 2.693, 8.4043], [3.8085, 5.3861, 6.5], [5.7128, 8.0791, 8.4043], [7.6171, 0.0, 6.5], [9.5214, 2.693, 8.4043], [7.6171, 5.3861, 6.5], [9.5214, 8.0791, 8.4043], [1.9088, 1.3704, 10.3456], [1.9088, 4.0157, 10.3456], [-0.0474, 4.0287, 12.1894], [-0.0475, 1.3574, 12.1894], [0.9161, 2.6931, 14.3688], [1.9003, 6.7383, 10.305], [1.9003, 9.42, 10.305], [0.0289, 9.4697, 12.2901], [0.0289, 6.6886, 12.2901], [1.9428, 6.8184, 14.1781], [1.9428, 9.3399, 14.1781], [5.7072, 1.3385, 10.2918], [5.7072, 4.0476, 10.2918], [3.7908, 4.0156, 12.3191], [3.7908, 1.3704, 12.3191], [5.7193, 1.4379, 14.1086], [5.7193, 3.9481, 14.1086], [5.7098, 6.7392, 10.2997], [5.7098, 9.419, 10.2997], [3.8074, 9.4085, 12.2397], [3.8074, 6.7497, 12.2397], [5.7947, 6.8383, 14.1699], [5.7946, 9.32, 14.1698], [9.5006, 1.3395, 10.2743], [9.5006, 4.0466, 10.2743], [7.5972, 4.037, 12.2164], [7.5972, 1.3491, 12.2164], [9.5174, 1.4753, 14.1337], [9.5175, 3.9108, 14.1337], [9.5345, 6.749, 10.3064], [9.5345, 9.4093, 10.3064], [7.6472, 9.4167, 12.251], [7.6472, 6.7416, 12.251], [9.5633, 6.7973, 14.1653], [9.5633, 9.3609, 14.1653], [-0.0045, 0.001, 10.2949], [1.8587, 2.693, 12.2474], [0.0061, 0.1248, 14.0692], [-0.0046, 5.3852, 10.2949], [1.8886, 8.0791, 12.1547], [0.0061, 5.2613, 14.0693], [3.8043, 0.0016, 10.3152], [5.7215, 2.693, 12.0925], [3.9231, -0.1033, 14.0545], [3.8043, 5.3845, 10.3152], [5.7375, 8.0791, 12.1475], [3.9231, 5.4893, 14.0545], [7.6188, -0.0224, 10.3043], [9.4687, 2.6931, 12.0899], [7.6597, 0.0117, 14.0547], [7.6187, 5.4085, 10.3043], [9.5661, 8.0791, 12.169], [7.6598, 5.3743, 14.0547]]}}}}, "for reference, copper's vacancy on (111), calculated alike": {"migration barrier, eV": {"r²SCAN": 0.74, "PBEsol": 0.75, "RPBE": 0.63}, "activation energy, with its formation, eV": {"r²SCAN": 1.61, "PBEsol": 1.68, "RPBE": 1.35}}, "doubts": ["In r²SCAN the Ni vacancy on (110) forms for under 0.15 eV, so in equilibrium this face wouldn't stay as it was cut.", "Some of these results are doubtful; see the notes after them."], "notes_on_the_results": {"doubts": ["In r²SCAN the Si adatom on (110) forms for under 0.15 eV, so in equilibrium this face wouldn't stay as it was cut."]}, "run_times": ["r²SCAN relaxation of the crystal, and its stresses in each functional, in the DFT code (3 atoms): 18 s on 16 vCPUs (AMD EPYC).", "r²SCAN relaxation of the clean face in the DFT code (15 atoms): 10 s on 16 vCPUs (AMD EPYC).", "r²SCAN relaxation, 2 runs (89 to 90 atoms): 57 to 75 s each on 16 vCPUs (Intel Xeon 6975P-C).", "r²SCAN single point, with a search for lower electronic states, in the DFT code, 6 runs (89 to 90 atoms): 24 to 30 s each on one H100.", "PBEsol single point, with a search for lower electronic states, in the DFT code, 6 runs (89 to 90 atoms): 13 to 22 s each on one H100.", "RPBE single point, with a search for lower electronic states, in the DFT code, 6 runs (89 to 90 atoms): 15 to 30 s each on one H100.", "r²SCAN vibrations in the DFT code (90 atoms): 44 s on one H100.", "search for forms and paths on a learned potential (89 atoms): 616 s on 16 vCPUs (AMD EPYC).", "r²SCAN single points on proposed structures in the DFT code, 2 runs (89 atoms): 9 to 16 s each on one H100.", "r²SCAN climbing-image elastic band in the DFT code, 3 runs (89 atoms): 536 to 1,048 s each on 16 vCPUs (AMD EPYC, AMD EPYC 9755).", "r²SCAN climbing-image elastic band in the DFT code (89 atoms): 44 s on one H100.", "r²SCAN vibrations, for some of the atoms, in the DFT code, 9 runs (89 atoms): 111 to 171 s each on one H100."]}